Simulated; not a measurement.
{"formula": "ReO2F3", "space_group": "P2_1/c", "property": "orbital make-up of the electronic states", "method": {"name": "r²SCAN+rVV10, with Löwdin's projections of the states", "program": "our DFT code", "known_error": "In our tests on 61 crystals, our DFT code and VASP agreed within 0.05 eV on a centre and 1 point on a share nine times in ten, but another choice of orbitals often changes a share by 10 to 60% of itself, and typically moves a centre by 0.1 eV, or by 0.3 for an early metal's d and 0.7 for a metal's p."}, "notes": ["Our DFT code projects the states on free atoms' orbitals, made orthogonal by Löwdin's method, and our own script averages over energy, so counts and shares are approximate.", "A shell's centre is the mean energy of the middle 80% of its filled states, over all its element's atoms, and its marks are the means around their 10% and 90% points. Its count includes its share of the bonds, so a formally empty shell has one too.", "What a shell has below the lowest energy that is counted, as in the 2s bands of N, O and F, is left out, so its count can be short.", "Energies are from the valence-band top, and states are counted down to −12 eV. A shell may have gaps between its marks, so its centre is a mean and needn't be a level. Weight in a distant band can pull a mark far out, and the centre too.", "The shares of the highest filled and the lowest empty state are means over any states that are degenerate with them. Those within 0.3 eV can differ, since a flatter band nearby can outweigh that state.", "The rest of the states lies in shells that aren't named, such as most elements' outer s, or in no orbital, as between the atoms. Most metals' empty p shells aren't projected on, so their neighbours' counts and shares take in part of that weight.", "These states are calculated without spin–orbit coupling, which would split Re 5d.", "The remaining notes are on the crystal's structure and ground state.", "The gap of a halide in r²SCAN+rVV10 is typically 25 to 35% too narrow, by our tests.", "With spin–orbit coupling a gap in r²SCAN+rVV10 is usually too narrow, so it needn't be nearer the real one than the gap without."], "structure": {"cell": {"a": 5.363, "b": 4.817, "c": 12.336, "beta": 99.04}, "sites": [["Re", "4e", 0.1813, 0.2208, 0.3682], ["O", "4e", 0.2444, 0.0882, 0.9826], ["O", "4e", 0.3432, 0.5716, 0.9024], ["F", "4e", 0.0445, 0.0408, 0.2125], ["F", "4e", 0.1332, 0.6002, 0.1098], ["F", "4e", 0.4038, 0.1199, 0.7883]], "relaxed_in": "r²SCAN+rVV10", "starting_structure": "a calculated one from the Materials Project"}, "values": {"filled_shells": {"Re 5d": {"electrons_per_atom": 3.7, "centre_eV": -4.46, "lower_mark_eV": -5.5, "upper_mark_eV": -2.4}, "O 2p": {"electrons_per_atom": 4.4, "centre_eV": -1.85, "lower_mark_eV": -4.6, "upper_mark_eV": -0.1}, "F 2p": {"electrons_per_atom": 5.5, "centre_eV": -2.72, "lower_mark_eV": -5.3, "upper_mark_eV": -1.0}}, "shares_within_0.3_eV_of_the_valence_band_top_percent": {"O 2p": 90, "F 2p": 8, "Re 5d": 1, "the rest": 1}, "shares_within_0.3_eV_of_the_conduction_band_bottom_percent": {"Re 5d": 55, "O 2p": 28, "F 2p": 14, "the rest": 3}, "shares_of_the_highest_filled_state_percent": {"O 2p": 90, "F 2p": 8, "Re 5d": 1, "the rest": 1}, "shares_of_the_lowest_empty_state_percent": {"Re 5d": 57, "O 2p": 25, "F 2p": 16, "the rest": 3}}, "ground_state": {"method": "r²SCAN+rVV10", "program": "our DFT code", "energy_above_hull_meV_per_atom": 0, "magnetic_order": "none"}, "run_times": {"this_property": ["Our DFT code, r²SCAN+rVV10 single point with density of states (24 atoms, 75 k-points, 660-point k-mesh for the density of states): 60 s on 16 vCPUs (AMD EPYC)."]}}